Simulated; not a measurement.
{"step": "CH3CH(CH3)OH* → CH3CH(CH3)O* + H*", "face": "Ir(111)", "about": "Part of a network of reactions for the thermal atomic layer deposition of Ir on itself. The slab was cut from the crystal at rev-vdW-DF2's lattice (a = 3.859 Å), and is 11.1 Å thick, with its lowest 67% of atoms held. In rev-vdW-DF2's tests of this slab with Cl, CO and an adatom, a finer k-mesh than the energies' moved an energy of adsorption by up to 0.02 eV (1.0%), a wider cell (where the site was the same) by 0.05 eV (2.3%), and more held layers by 0.06 eV (2.9%), where the percentages are of those energies' mean size.", "method": "Plane-wave PAW DFT in our DFT code. rev-vdW-DF2 made the structures and vibrations, from starts that learned potentials proposed, and r²SCAN+rVV10, optB88-vdW and RPBE are single points on those structures. optB88-vdW is close kin to rev-vdW-DF2, so their agreement shows little, and RPBE has no dispersion, so it binds large fragments too weakly. A star marks what is adsorbed. Each fragment is alone in its cell on a clean face, where a film that grows is crowded and rough. Energies are electronic, with no zero-point energy unless they say so. The slab is Ir96, with its lowest 64 atoms held, in a cell of 1.03 nm² by 30 Å, with a dipole correction. Its k-mesh is 2×2 shifted for structures and 3×3 shifted for energies, which are extrapolated from a Gaussian smearing of 0.2 eV. Each energy had a search for lower electronic states. rev-vdW-DF2's also tested for a magnet, and the other methods have spin only where it found one. Wavenumbers are with the slab held still, so by the reduced mass the stretch of a bond to one of its atoms is too low, by up to about half where that atom is much the lighter. Reactants and products are each at their lowest found, and apart, from runs that aren't among those timed here. Free molecules and solids were relaxed in rev-vdW-DF2 too, in cells and meshes of their own, and each method has one cutoff for them and the slab. Atoms count as bonded within 1.22 times the sum of their covalent radii plus 0.1 Å, and hollows of different stacking aren't told apart.", "search": "The learned potential PET-MAD began 18 scans and 40 guesses with the bonds half made, and refined the lowest, which it also tried at 24 other places. Another learned potential climbed from 32 copies of the lowest tops. DFT tried 4 of the lowest paths, and a lower one may exist. Moves between sites and conformers are taken to be faster than the step. One calculator jumped between all these structures, which is the likely cause of any warning on its trajectory's energy.", "known_errors": ["Against 15 barriers of small molecules on Ru, Rh, Ir and NiAl, derived from measurements (three are those of functionals that match molecular beams, one of them RPBE), the mean absolute error was 0.41 eV (46% of the mean size) in rev-vdW-DF2, 0.50 (55%) in r²SCAN+rVV10, 0.35 (39%) in optB88-vdW and 0.16 (18%) in RPBE. On average rev-vdW-DF2 put the 7 from the gas 0.56 eV (77%) too low, the 5 splittings on the surface 0.29 eV (31%) too low and the 3 recombinations 0.28 eV (22%) too high. In rev-vdW-DF2, 29 differences between them of over 0.2 eV (0.87 on average) were 58% off, and 86% had the right sign. So rev-vdW-DF2 missed our pass mark (0.2 eV and 25%, with differences under 50% off and 85% right in sign). RPBE met it. Trends between faces are barely tested. No measured case had a halogen, a precursor or a large ligand, or was on Mo or a silicide.", "A random 162 steps were searched again on PET-MAD alone, about three times as hard and from another seed. In rev-vdW-DF2 its top was over 0.1 eV lower (about 14% of a typical barrier) in 24, and that much higher in 11. Only 10 of the lower ones were converged saddles that lead to the products, and those were at most 0.5 eV lower.", "As a test of the program alone, VASP made r²SCAN+rVV10 single points on the same structures for 1099 steps of smaller fragments without spin. Its barriers differed from our DFT code's by a mean 0.004 eV (0.6% of their mean size), and by at most 0.03."], "outcome": "The top is a saddle that was converged on DFT's forces, with a negative curvature along its mode. DFT relaxations from its two sides gave the structures before and after it. Those could stop at 0.05 eV/Å, so either may be a shelf and no true minimum.", "top_above_the_reactants_eV": {"rev-vdW-DF2": 0.71, "r²SCAN+rVV10": 0.75, "optB88-vdW": 0.75, "RPBE": 0.9, "range": "0.19 eV, 24% of their mean size (0.04 eV without RPBE)"}, "top_above_the_free_molecule_eV": {"rev-vdW-DF2": -0.16, "r²SCAN+rVV10": -0.34, "optB88-vdW": -0.16, "RPBE": 0.93, "range": "1.27 eV, 319% of their mean size (0.18 eV without RPBE)", "signs": "differ, but only by RPBE's"}, "reaction_energy_eV": {"rev-vdW-DF2": 0.05, "r²SCAN+rVV10": -0.05, "optB88-vdW": 0.05, "RPBE": 0.33, "range": "0.38 eV, 317% of their mean size (0.10 eV without RPBE)", "signs": "differ"}, "rates": {"about": "By transition-state theory, at kT/h over the highest in free energy of the top and the two sides, with no tunnelling, diffusion or count of equivalent paths. Where two fragments meet, a constant is per site, and is to be multiplied by both coverages. The adsorbate's atoms vibrate harmonically on a rigid slab, with imaginary modes and those under 50 cm⁻¹ raised to that, which understates the entropy of what is loosely bound.", "°C": [200, 300, 400], "forward": {"rev-vdW-DF2_zero_point_change_to_the_top_eV": -0.23, "rev-vdW-DF2_prefactor_over_the_top_at_300_°C_per_s": "1.5e+12", "log10_rate_constant_per_s": {"rev-vdW-DF2": [7.0, 8.0, 8.6], "r²SCAN+rVV10": [6.6, 7.6, 8.3], "optB88-vdW": [6.6, 7.6, 8.3], "RPBE": [5.0, 6.3, 7.2], "range": [2.0, 1.7, 1.4], "range_without_RPBE": [0.4, 0.4, 0.3]}}, "backward": {"rev-vdW-DF2_zero_point_change_to_the_top_eV": -0.11, "rev-vdW-DF2_prefactor_over_the_top_at_300_°C_per_s": "3.0e+12", "log10_rate_constant_per_s": {"rev-vdW-DF2": [6.7, 7.7, 8.4], "r²SCAN+rVV10": [5.1, 6.4, 7.3], "optB88-vdW": [6.2, 7.3, 8.1], "RPBE": [7.7, 8.5, 9.1], "range": [2.6, 2.1, 1.8], "range_without_RPBE": [1.6, 1.3, 1.1]}}, "from_the_gas": {"about": "Of an ideal gas that is trapped at every collision, and then either leaves or takes this step, on 15 sites a nm².", "collisions_per_site_and_s_at_10_Pa": [10000.0, 9500.0, 8700.0], "log10_chance_per_collision": {"rev-vdW-DF2": [-1.1, -1.6, -1.9], "r²SCAN+rVV10": [-0.1, -0.3, -0.7], "optB88-vdW": [-1.1, -1.6, -1.9], "RPBE": [-12.7, -11.2, -10.1], "range": [12.6, 10.9, 9.4], "range_without_RPBE": [1.0, 1.3, 1.2]}}}, "in_rev-vdW-DF2": {"apart": {"CH3CH(CH3)OH*": "O to 1 Ir", "CH3CH(CH3)O*": "O to 3 Ir", "H*": "H to 1 Ir"}, "along_the_path": {"before": {"eV_against_the_top_on_the_structures_mesh": -0.71, "parting_O11–H12_Å": 0.98, "bonded": "O to 1 Ir"}, "top": {"eV_against_the_top_on_the_structures_mesh": 0.0, "parting_O11–H12_Å": 1.46, "bonded": "O to 1 Ir; H to 1 Ir"}, "after": {"eV_against_the_top_on_the_structures_mesh": -0.46, "parting_O11–H12_Å": 2.89, "bonded": "O to 1 Ir; H to 1 Ir"}}, "at_the_top": {"bonds_to_the_slab_Å": {"O11–Ir(s)": [2.1], "H12–Ir(s)": [1.73]}, "own_bonds_Å": {"C1–C5": 1.52, "C5–H6": 1.15, "C5–C7": 1.51, "C5–O11": 1.42}, "bader_charge_e": -0.14, "bader_charges_e": {"C1": 0.03, "C5": 0.49, "C7": 0.02, "O11": -0.92}, "work_function_eV": {"clean": 5.75, "with_it": 5.09}, "d_band_centre_of_the_bonded_atoms_when_clean_eV": -2.13, "largest_move_of_a_slab_atom_Å": 0.09, "wavenumbers_cm-1": "874i 45 78 101 178 201 219 230 292 394 459 550 732 815 879 904 922 1054 1113 1131 1164 1237 1268 1337 1355 1392 1410 1429 1439 2294 2839 2942 2969 3014 3019 3025", "structure_Å": "C1 0.00 0.00 3.95; H2 -0.36 0.77 4.65; H3 0.14 -0.94 4.50; H4 0.97 0.32 3.55; C5 -1.00 -0.19 2.82; H6 -0.56 -0.97 2.10; C7 -2.35 -0.71 3.28; H8 -3.02 -0.89 2.41; H9 -2.24 -1.66 3.81; H10 -2.85 0.03 3.93; O11 -1.12 1.04 2.12; H12 0.19 1.23 1.51; Ir(s) -1.67 1.03 0.09; Ir(s) 1.10 1.04 0.05"}}, "notes": ["No barrier was sought between the gas and its adsorbed state."], "run_times": ["a search for a fragment's poses with the learned potential PET-MAD (108 atoms): 868 s on 16 vCPUs (AMD EPYC).", "a search for a step's saddles with the learned potential PET-MAD (108 atoms): 791 s on 16 vCPUs (AMD EPYC).", "rev-vdW-DF2 search for a saddle and its ends in our DFT code, with the learned potential PET-MAD choosing the steps, 2 runs (108 atoms): 810 to 1,834 s each on 16 vCPUs (AMD EPYC).", "rev-vdW-DF2 relaxation of a slab in our DFT code (96 atoms): 58 s on 16 vCPUs (AMD EPYC).", "rev-vdW-DF2 single point on a slab in our DFT code, with a search for lower electronic states, 3 runs (96 to 108 atoms): 37 to 696 s each on 16 vCPUs (AMD EPYC).", "r²SCAN+rVV10 single point on a slab in our DFT code, with a search for lower electronic states, 2 runs (96 to 108 atoms): 276 to 336 s each on 16 vCPUs (AMD EPYC).", "optB88-vdW single point on a slab in our DFT code, with a search for lower electronic states, 2 runs (96 to 108 atoms): 70 to 127 s each on 16 vCPUs (AMD EPYC).", "RPBE single point on a slab in our DFT code, with a search for lower electronic states, 2 runs (96 to 108 atoms): 52 to 118 s each on 16 vCPUs (AMD EPYC).", "searches for saddles and their ends with a learned potential, and not DFT (108 atoms): 6 s on one shared H100.", "rev-vdW-DF2 force constants of an adsorbate by finite differences in our DFT code, 2 runs (108 atoms): 1,154 to 1,729 s each on 16 vCPUs (AMD EPYC)."]}